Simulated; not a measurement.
{"formula": "Rb3Pa2PuTe6", "space_group": "C2/m", "property": "band gap", "method": {"name": "HSE06, without phonons or spin–orbit coupling", "program": "dft"}, "notes": ["HSE06 exaggerates a metal's splitting of the spins, and can make a half-metal of one that really has no such gap, or no moments.", "The calculation keeps the crystal's symmetry, so it could miss a gap that needs orbitals or charges to order, or atoms to pair.", "The remaining notes are on the crystal's structure and ground state.", "Few compounds of Pa have been made, so a missing competing phase is likelier than usual.", "A partly filled 5f shell has several states in r²SCAN, and a calculation can end in one that is up to 0.1 eV per atom above the lowest, with another gap and another ranking of the magnetic orders. In our tests, r²SCAN's volumes for metals with moments on uranium, plutonium or americium ran from 6% too small to 15% too large.", "DFT can miss strong correlation in the 5f bands of protactinium and plutonium, so the real states at the Fermi level may be quite different.", "r²SCAN+rVV10 can give a metal moments that are too large, or that the real one lacks, and can choose the wrong order."], "caution": "Some of these results are doubtful; see the notes after them.", "values": {"band_gap_eV": 0.0, "gap_of_one_spin_eV": 2.44}, "structure": {"cell": {"a": 7.925, "b": 13.643, "c": 8.889, "beta": 107.16}, "sites": [["Rb", "2a", 0, 0, 0], ["Rb", "4g", 0, 0.3349, 0], ["Pa", "4h", 0, 0.1638, 0.5], ["Pu", "2d", 0, 0.5, 0.5], ["Te", "4i", 0.2326, 0, 0.7094], ["Te", "8j", 0.2375, 0.3297, 0.7069]], "relaxed_in": "r²SCAN+rVV10", "starting_structure": "a calculated one from the Alexandria database"}, "ground_state": {"method": "r²SCAN+rVV10", "program": "dft", "energy_above_hull_meV_per_atom": 0, "band_gap_eV": 0.0, "band_gap_with_spin_orbit_eV": 0.0, "magnetic_order": "ferromagnetic", "kind_of_order_is_decided_in_this_method": false}, "notes_on_the_results": {"notes": ["It is a half-metal in HSE06: the minority spin has a gap of 2.44 eV, with the Fermi level about 2.0 eV above the gap's lower edge.", "In r²SCAN+rVV10 it is a half-metal too.", "The remaining notes are on the crystal's structure and ground state.", "The ground state's moments on protactinium and plutonium are the spins alone, without the orbital moments that spin–orbit coupling brings. The real moments on protactinium and plutonium, and their order, may be quite different, and in many such metals they vanish.", "The magnetic order is undecided, since the lowest states are too close to rank with confidence.", "Spin–orbit coupling takes the ground state's density of states at the Fermi level from 0.41 to 0.51 per eV per atom."], "on_the_method": {"known_error": "In our tests HSE06 and r²SCAN disagreed on which magnets are half-metals, as on Co₂MnSi and Co₂FeSi, and we have no test of one spin's gap against measurement."}}, "run_times": {"this_property": ["HSE06 single point with band energies, 2 runs (12 atoms, 36 k-points, bands at 6 k-points, spin-polarised): 25 to 26 min each on 32 vCPUs (Intel Xeon).", "PBEsol+U single point, 3 runs (12 atoms, 8 k-points, spin-polarised): 48 s to 6.5 min each on 4 vCPUs (Intel Xeon), summing to 8.4 min.", "PBEsol+U search for the lowest filling of the orbitals (12 atoms, 8 k-points, spin-polarised, light settings): 7.3 min on 4 vCPUs (Intel Xeon).", "HSE06 single point with band energies, with its SCF unconverged, 4 runs (12 atoms, 36 k-points, bands at 6 k-points, spin-polarised): 2.8 to 8.8 min each on 32 vCPUs (Intel Xeon), summing to 21 min.", "Together these used 40 vCPU-hours."]}}